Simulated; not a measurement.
{"formula": "C2H8Cl2CoN4S2", "space_group": "Cc", "property": "effective masses", "method": {"name": "r²SCAN+rVV10 without spin–orbit coupling or phonons, as the bare bands' conductivity masses, averaged over each edge's carriers at 300 K", "program": "The DFT code and BoltzTraP2 26.3.1"}, "notes": ["A carrier's mass is the harmonic mean over directions.", "The distance to the next band is the least at one k-point, among the states within 0.1 eV of the edge.", "A density-of-states mass is that of one band with both spins which would hold as many carriers.", "The moments are held in their order, which a real crystal may have lost at 300 K. Another order, even of nearly the same energy, can halve or double a heavy mass.", "Values are capped at 50 mₑ. A heavier mass is only rough, and the interpolation's noise can make it far too light.", "Coordinates of k are in the reciprocal axes of the conventional cell.", "The remaining notes are on the crystal's structure and ground state.", "Without a U, the gap in r²SCAN+rVV10 of a compound with moments on an open d shell can be several times too narrow.", "r²SCAN+rVV10 can choose the wrong magnetic order, or give one to a crystal that really has none."], "caution": "Some of these results are doubtful; see the notes after them.", "structure": {"cell": {"a": 8.205, "b": 11.167, "c": 10.724, "beta": 103.46}, "sites": [["Co", "4a", -0.0094, 0.1798, -0.0009], ["C", "4a", 0.1113, 0.2453, 0.526], ["C", "4a", 0.3364, 0.0359, 0.0796], ["N", "4a", 0.0027, 0.1868, 0.577], ["N", "4a", 0.0672, 0.2793, 0.404], ["N", "4a", 0.288, -0.0018, 0.458], ["N", "4a", 0.4937, 0.0166, 0.1427], ["H", "4a", 0.0337, 0.1593, 0.6692], ["H", "4a", 0.0387, 0.4439, 0.7288], ["H", "4a", 0.0752, 0.4748, 0.0994], ["H", "4a", 0.1655, 0.0053, 0.9118], ["H", "4a", 0.1481, 0.3279, 0.3659], ["H", "4a", 0.3677, 0.044, 0.4159], ["H", "4a", 0.3834, 0.3289, 0.0265], ["H", "4a", 0.4524, 0.2396, 0.8482], ["S", "4a", 0.1988, 0.1021, 0.1577], ["S", "4a", 0.3058, 0.2798, 0.6209], ["Cl", "4a", 0.1083, 0.3378, 0.9208], ["Cl", "4a", 0.3841, 0.4392, 0.331]], "relaxed_in": "r²SCAN+rVV10", "starting_structure": "a calculated one from the Materials Cloud three-dimensional crystals database, as copied in the data set Massive Atomic Diversity"}, "values": {"electron_mass_mₑ": 12, "electron_masses_by_direction_mₑ": {"at 2° from a": 8.1, "along b": 9.1, "at 2° from the normal to the ab plane": "over 50"}, "electron_density_of_states_mass_mₑ": 5.2, "effective_density_of_conduction_states_at_300_K_per_cm3": 2.9e+20, "conduction_bottom_at": "zone-boundary point k = (0, 1, 0)", "distance_to_the_next_conduction_band_of_its_spin_eV": 0.0, "distance_to_the_conduction_bottom_of_the_other_spin_eV": 1.82, "hole_mass_mₑ": 5.9, "hole_masses_by_direction_mₑ": {"at 2° from a": 2.6, "at 2° from the normal to the ab plane": 12, "along b": 21}, "hole_density_of_states_mass_mₑ": 3.7, "effective_density_of_valence_states_at_300_K_per_cm3": 1.8e+20, "valence_top_at": "Γ", "distance_to_the_next_valence_band_of_its_spin_eV": 0.0, "distance_to_the_valence_top_of_the_other_spin_eV": 0.55}, "ground_state": {"method": "r²SCAN+rVV10", "program": "dft", "energy_above_hull_meV_per_atom": 115, "magnetic_order": "ferromagnetic", "kind_of_order_is_decided_in_this_method": false}, "notes_on_the_results": {"notes": ["Electrons, whose edge lies at the zone-boundary point k = (0, 1, 0): 8.05 mₑ at 2° from a, 9.07 along b and 65 at 2° from the normal to the ab plane, with a harmonic mean of 12.0. Their density-of-states mass, that of one band with both spins which would hold as many carriers as all their valleys do, is 5.17 mₑ. At the edge's own wavevector, the next band of its spin lies 0.04 eV higher. Among the states within 0.1 eV of the edge, that vertical distance falls to zero. The other spin's edge lies about 1.82 eV higher.", "The gap of these bands, 1.72 eV, is well under HSE06's, 3.68, but HSE06 can overstate the gaps of such compounds, so either may be the nearer.", "The remaining notes are on the crystal's structure and ground state.", "The magnetic order is undecided, since the lowest states are too close to rank with confidence.", "The gap depends on the order: in r²SCAN+rVV10 and on the same k-points, another state, with opposed spins and no net moment, has a gap that is 0.09 eV wider."], "on_the_method": {"known_error": "We have no test on magnets or on crystals of molecules or on bands as narrow as its electrons' and holes', whose masses depend strongly on the functional, and whose real carriers often hop as small polarons."}}, "run_times": {"this_property": ["r²SCAN+rVV10 single point with band energies, 5 runs (38 atoms, 96 k-points, spin-polarised): from 34 s (bands at 39 k-points) to 3.0 min (bands at 320 k-points) on 16 vCPUs, summing to 7.4 min.", "BoltzTraP2, band interpolation and Boltzmann transport (38 atoms, 8 bands, 259 irreducible k-points): 4 s on 4 vCPUs (Intel Xeon).", "Together these used 2.0 vCPU-hours."]}}